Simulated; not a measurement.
{"formula": "Li5URh6", "space_group": "Cmmm", "property": "orbital make-up of the electronic states", "method": {"name": "r²SCAN, with Löwdin's projections of the states", "program": "our DFT code", "known_error": "In our tests on 61 crystals, our DFT code and VASP agreed within 0.05 eV on a centre and 1 point on a share nine times in ten, but another choice of orbitals often changes a share by 10 to 60% of itself, and typically moves a centre by 0.1 eV, or by 0.3 for an early metal's d and 0.7 for a metal's p."}, "notes": ["Our DFT code projects the states on free atoms' orbitals, made orthogonal by Löwdin's method, and our own script averages over energy, so counts and shares are approximate.", "A shell's centre is the mean energy of the middle 80% of its filled states, over all its element's atoms, and its marks are the means around their 10% and 90% points. Its count includes its share of the bonds, so a formally empty shell has one too.", "Energies are from the Fermi level, and states are counted down to −12 eV, or −17 for U 6d. A shell may have gaps between its marks, so its centre is a mean and needn't be a level. Weight in a distant band can pull a mark far out, and the centre too.", "In reality the 5f states of U are much changed by spin–orbit coupling and by correlation, which are left out, so their figures are only a rough guide.", "Densities of states are of both spins, and are converged to about 5%, except beside narrow peaks and in dips. Those at the Fermi level are averaged over about 0.1 eV, so beside a steep edge they take in its tail.", "The rest of the states lies in shells that aren't named, such as most elements' outer s, or in no orbital, as between the atoms. Most metals' empty p shells aren't projected on, so their neighbours' counts and shares take in part of that weight.", "The d shell of U is wide enough to take in part of the neighbours' states, so its weight in the filled states and at the Fermi level can be too high.", "The remaining notes are on the crystal's structure and ground state.", "DFT can miss strong correlation in the 5f bands of uranium, so the real states at the Fermi level may be quite different."], "structure": {"cell": {"a": 4.293, "b": 12.426, "c": 5.995}, "sites": [["Li", "2a", 0, 0, 0], ["Li", "4i", 0, 0.3308, 0], ["Li", "4j", 0, 0.3258, 0.5], ["U", "2d", 0, 0, 0.5], ["Rh", "4l", 0, 0.5, 0.2408], ["Rh", "8n", 0, 0.1631, 0.2505]], "relaxed_in": "r²SCAN", "starting_structure": "a calculated one from the Alexandria database"}, "values": {"filled_shells": {"U 6d": {"electrons_per_atom": 3.3, "centre_eV": -3.55, "lower_mark_eV": -4.5, "upper_mark_eV": -1.2}, "U 5f": {"electrons_per_atom": 2.9, "centre_eV": -2.21, "lower_mark_eV": -3.5, "upper_mark_eV": -0.6}, "Rh 4d": {"electrons_per_atom": 8.4, "centre_eV": -2.28, "lower_mark_eV": -3.9, "upper_mark_eV": -0.8}}, "states_at_the_fermi_level_per_eV_per_atom": 0.47, "mean_states_per_eV_per_atom_in_ranges_from_the_fermi_level": {"−1.5 to 0 eV": 1.02, "−0.3 to 0 eV": 0.47, "0 to 0.3 eV": 0.47, "0 to 1.5 eV": 0.63}, "shares_at_the_fermi_level_percent": {"Rh 4d": 58, "U 5f": 10, "U 6d": 6, "the rest": 26}, "states_at_the_fermi_level_per_eV_per_atom_of_its_element": {"U 6d": 0.31, "U 5f": 0.58, "Rh 4d": 0.54}}, "ground_state": {"method": "r²SCAN", "program": "our DFT code", "energy_above_hull_meV_per_atom": 14, "magnetic_order": "none"}, "notes_on_the_results": {"notes": ["Within 1.5 eV of the Fermi level the density of states, per eV and atom and averaged over about 0.1 eV, is highest (1.53) at −1.25 eV. Within 1.5 eV of the Fermi level it is lowest (0.24) at +0.65 eV."]}, "run_times": {"this_property": ["Our DFT code, r²SCAN single point with density of states (12 atoms, 486 k-points, 2,816-point k-mesh for the density of states): 21 s on 16 vCPUs (AMD EPYC)."]}}